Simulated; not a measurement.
{"formula": "Ba2SiS4", "space_group": "P2_1/m", "property": "relaxed structure and formation energy", "method": {"name": "r²SCAN+rVV10", "program": "dft", "known_error": "On compounds with a large volume per atom in our tests, it missed measured formation enthalpies by 0.06 eV per atom and volumes by 1.7% on average. Its competing phases and elements may have used any of our builds. Put on one zero, their energies agreed within 0.13 meV per atom in nine of ten, but about one magnetic run in fifty ended in another state."}, "notes": ["A learned potential took the relaxation's first steps, and DFT finished it. No distortion of lower symmetry was looked for, except any that an order of spins or orbitals brings, so the crystal may be unstable against one.", "The hull is built from a list of measured and predicted phases of these elements, in the same method. Most of those were relaxed by a learned potential and then loosely by DFT, which in a few left the potential's cell as it was.", "A label such as Ba1 counts that element's sites, in the structure's order.", "The formation energy is relative to bcc Ba, diamond Si and orthorhombic S₈.", "The gap in r²SCAN+rVV10 is typically 20 to 30% too narrow, by our tests."], "caution": "Some of these results are doubtful; see the notes after them.", "values": {"formation_energy_eV_per_atom": -1.919, "energy_above_hull_meV_per_atom": 0, "cohesive_energy_eV_per_atom": 5.0, "band_gap_eV": 3.5, "gap_is_direct": false, "least_direct_gap_eV": 3.53, "density_g_per_cm3": 3.84, "volume_Å3_per_atom": 26.6, "magnetic_order": "none", "dimensions_of_bonding": 3, "is_polar": false, "nearest_neighbours_Å": {"Si–S": 2.11, "Ba–S": 3.09}, "neighbours": {"Ba1": "9 S at 3.09 to 3.50 Å", "Ba2": "8 S at 3.19 to 3.45 Å", "Si": "4 S (2 at 2.11, 1 at 2.13 and 1 at 2.14 Å) [SiS₄ tetrahedron, angles 106 to 115°]", "S1": "1 Si at 2.13 Å and 4 Ba (1 at 3.09, 1 at 3.22 and 2 at 3.45 Å)", "S2": "1 Si at 2.14 Å and 5 Ba at 3.21 to 3.50 Å", "S3": "1 Si at 2.11 Å and 4 Ba at 3.18 to 3.32 Å"}, "shortest_distances_of_other_pairs_Å": {"Ba–Si": 3.53}, "lowest_mixture_of_other_formulas": [{"formula": "Ba3SiS5", "space_group": "Pnma", "share_of_atoms": 0.771, "formation_energy_eV_per_atom": -2.054, "structure_is_from": "the Materials Project"}, {"formula": "BaSi2S5", "space_group": "Fd-3m", "share_of_atoms": 0.229, "formation_energy_eV_per_atom": -1.289, "structure_is_by_analogy": true}], "energy_above_that_mixture_meV_per_atom": -40}, "measured": ["Measured on Ba2SiS4 (orthorhombic, Pnma): density 3.936 g/cm³ (single crystal, X-ray density).", "Measured on Ba2SiS4 (orthorhombic, Pnma): density 3.88 g/cm³ (direct density measurement)."], "structure": {"cell": {"a": 6.594, "b": 6.724, "c": 8.898, "beta": 109.3}, "sites": [["Ba", "2e", 0.2066, 0.25, 0.0381], ["Ba", "2e", 0.3025, 0.25, 0.5825], ["Si", "2e", 0.8028, 0.25, 0.2172], ["S", "2e", 0.59, 0.25, 0.3522], ["S", "2e", 0.6514, 0.25, 0.9636], ["S", "4f", -0.007, 0.4993, 0.722]], "relaxed_in": "r²SCAN+rVV10", "before_relaxation": {"source": "a calculated one from the Alexandria database", "space_group": "P2_1/m", "cell": {"a": 6.771, "b": 6.786, "c": 9.007, "beta": 108.08}, "sites": [["Ba", "2e", 0.2128, 0.25, 0.0406], ["Ba", "2e", 0.2853, 0.25, 0.5714], ["Si", "2e", 0.7953, 0.25, 0.2131], ["S", "2e", 0.5879, 0.25, 0.3514], ["S", "2e", 0.6508, 0.25, 0.9651], ["S", "4f", 0.0029, 0.5013, 0.7274]]}}, "notes_on_the_results": {"notes": ["Through its 9 S, Ba1 shares faces with 4 Ba and 1 Si, edges with 4 Ba and 3 Si, and corners with 9 Ba. Through its 8 S, Ba2 shares faces with 2 Ba, edges with 6 Ba and 3 Si, and corners with 7 Ba and 2 Si. Through its 4 S, Si shares a face with 1 Ba, edges with 6 Ba, and corners with 2 Ba.", "Another structure of this formula, one from the Materials Project in space group Pnma, lies 4 meV per atom above the crystal, which counts as a tie, and its volume is about 2% smaller.", "The relaxed crystal is itself among the listed phases, one built by analogy with a form of Sr₂SiS₄.", "No moments survive from a start with parallel spins.", "The band gap is indirect, from Γ to a point near k = (0.28, 0, 0.11). The least direct gap lies at a point near k = (0.27, 0, 0.1). Here k is in the reciprocal axes of the conventional cell."]}, "run_times": {"relaxation_and_ground_state": ["The learned potential PET-MAD, first guess at the structure, which DFT may not use (14 atoms): 13 s on 4 vCPUs (Intel Xeon).", "r²SCAN+rVV10 single point (14 atoms, 24 k-points, spin-polarised): 12 s on 4 vCPUs (AMD EPYC).", "r²SCAN+rVV10 single point (14 atoms, 96 k-points): 8 s on 16 vCPUs (AMD EPYC).", "r²SCAN+rVV10 relaxation (14 atoms, 24 k-points, 6 steps): 11 s on 16 vCPUs (AMD EPYC).", "r²SCAN+rVV10 single point with band energies, 3 runs (14 atoms, 24 k-points): from 8 s (bands at 33 k-points) to 9 s (bands at 30 k-points) on 16 vCPUs (AMD EPYC), summing to 26 s.", "Together these used 14 vCPU-minutes."]}}